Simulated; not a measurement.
{"formula": "RbK2(CO3)2", "space_group": "R-3m", "property": "optical response and colour of a metal", "method": {"name": "r²SCAN", "program": "dft", "known_error": "In our tests on 21 metals, its reflectance near 633 nm missed the measured one by 4 percentage points in the median, but by 19 to 28 in copper, TiN and AuAl₂, and in an earlier test by 38 in VN."}, "notes": ["The spectrum is that of independent particles, without local fields or spin–orbit coupling. The free electrons' damping isn't calculated, but taken as 0.1 eV. The transitions between bands are smeared by 0.1 eV, and their lifetimes, which would smooth peaks and dips, are left out.", "A reflectance is a flat surface's at normal incidence, and the colour is that of its mirror reflection in daylight. They and ε are means over polarisations. The film is free-standing and has that mean ε, and the sunlight is AM1.5G. The sphere is far smaller than the wavelength, and a value for a range is a mean over photon energy.", "These are the figures of the magnetic order that is given, and can change much with that order. The plasma energy and colour can be far off if the moments are false.", "The lowest plasmon is taken as the first energy at which ε₁ rises through zero with an ε₂ under 2, or under 5 if that zero is sharp. The strongest peak of energy loss can lie far higher.", "The remaining notes are on the crystal's structure and ground state.", "r²SCAN can give a metal moments that are too large, or that the real one lacks, and can choose the wrong order."], "caution": "The crystal's structure or ground state is in some doubt; see the notes after the results.", "structure": {"cell": {"a": 5.519, "c": 21.688}, "sites": [["Rb", "3a", 0, 0, 0], ["K", "6c", 0, 0, 0.1955], ["C", "6c", 0, 0, 0.4313], ["O", "18h", 0.1339, 0.8661, 0.5687]], "relaxed_in": "r²SCAN", "starting_structure": "a calculated one from the Alexandria database"}, "values": {"unscreened_plasma_energy_of_free_electrons_eV": 0.8, "least_unscreened_plasma_energy_over_polarisations_eV": 0.11, "polarisation_of_plasmon_and_onset": "across c", "lowest_plasmon_eV": 0.55, "interband_onset_eV": 1.53, "width_of_clear_window_above_plasmon_eV": 0.98, "reflectance_percent": {"450 nm": 3, "550 nm": 4, "633 nm": 8, "650 nm": 12}, "permittivity_at_633_nm": {"ε1": 0.94, "ε2": 0.85}, "interband_ε2": {"0.5 eV": 0.0, "0.75 eV": 0.0, "1 eV": 0.0, "1.25 eV": 0.04, "1.5 eV": 0.48, "2 eV": 0.57, "3 eV": 0.0, "5 eV": 0.0}, "colour_CIELAB": {"L*": 22, "a*": 14, "b*": 7, "C*": 15}, "sunlight_absorbed_by_an_opaque_piece_percent": 93, "daylight_through_a_10_nm_film_percent": 95, "width_of_hyperbolic_range_eV": 0.1, "absorption_of_a_small_sphere_in_water_um2_per_um3": {"400 to 700 nm": 3.7, "700 to 1350 nm": 1.9}, "mean_interband_ε2_from_800_to_2500_nm": 0.08}, "ground_state": {"method": "r²SCAN", "program": "dft", "energy_above_hull_meV_per_atom": 29, "magnetic_order": "ferromagnetic", "kind_of_order_is_decided_in_this_method": false}, "notes_on_the_results": {"notes": ["The free electrons' plasma energy is 0.80 eV (1.0 across c and 0.1 along c). The plasmon is given for light polarised across c, where the crystal conducts best. With the transitions between bands, the lowest plasmon lies at 0.55 eV, where that polarisation's ε₁ rises through zero and ε₂, with the free electrons' part, is 0.55. By axis, the lowest plasmons are: 0.55 eV across c and 0.38 eV along c.", "Up to 8 eV, the mean ε₂ of the transitions between bands has local peaks of 2.4 at 1.8 eV and 1.0 at 6.0 eV. For light polarised across c, the ε₂ of the transitions between bands first reaches 1 at 1.53 eV. It stays under 1 from the plasmon up to 1.53 eV, which is a clear window of 0.98 eV.", "At 633 nm, depending on the polarisation, it reflects 11% across c and 3% along c, a contrast of 8 points.", "Between 0.5 and 5 eV, a small sphere of it in water absorbs with its most prominent peak at 1.88 eV, where its cross-section for each volume is 16 μm² per μm³ and ε is 0.44 + 2.6i for the polarisation that absorbs most. The sphere's plasmon needs ε₁ near −3.5 and a small ε₂.", "From 0.39 eV to 0.49 eV the crystal is hyperbolic: ε₁ is negative for one polarisation and positive for another, and in both larger in size than ε₂. The loss matters least at 0.39 eV, where ε is −2.9 + 1.5i across c and 0.12 + 0.04i along c. Its lower end is set by the positive ε₁, and just beyond it ε is −0.03 + 0.05i along c. Its upper end is set by the negative ε₁, and just beyond it ε is −0.66 + 0.74i across c.", "The remaining notes are on the crystal's structure and ground state.", "The crystal's relaxation began in space group C2/m with 11 atoms in the primitive cell, and ended within 0.03 Å of the higher symmetry of space group R-3m.", "The magnetic order is undecided, since a rougher run with opposed spins, which are slight within the atomic spheres, ended near or below parallel spins and wasn't followed up.", "The ground state's Fermi level lies about 0.2 eV above a gap of about 0.4 eV, with 1 electron between them for every 11 atoms, and about 0.3 eV below a gap of about 4.0 eV, with 1 hole between them for every 11 atoms. The crystal's carriers and moments are those of holes in its anions' p bands. A functional without exact exchange spreads such holes too far, and so can a hybrid on the same symmetric structure. A real crystal would probably trap them, on single anions or in bonds between two, and not be a magnetic metal."]}, "run_times": {"this_property": ["r²SCAN single point with independent-particle optics (11 atoms, 486 k-points, 93 bands, k·p interpolation between the k-points, spin-polarised): 68 s on 16 vCPUs (Intel Xeon)."]}}